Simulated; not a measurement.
{"formula": "La2ZnIn2", "space_group": "C2/m", "property": "Bader charges", "method": {"name": "r²SCAN, with Bader's analysis of the density", "program": "our DFT code", "known_error": "In our tests on over 100 crystals, our DFT code's and VASP's mean charges of an element differed by 0.01 e in the median, and by about 0.3 e at most, in perchlorates, where our DFT code's match a calculation with all the electrons."}, "notes": ["Sites are numbered by element in the order of the structure's list, and are given only where an element's atoms differ by 0.05 e or more.", "A Bader charge is not an oxidation state: in a salt it's usually smaller, and in an alloy it also counts how the atoms share the space.", "Our own script averages the atoms' charges, and gives any maximum of the density on a bond between two like atoms of a non-metal or metalloid to those atoms.", "Electrons between the atoms, as in an electride, count as an atom's unless the density has a maximum there."], "caution": "The crystal's structure or ground state is in some doubt; see the notes after the results.", "values": {"mean_charges_e": {"La": 1.29, "Zn": -0.54, "In": -1.02}, "charges_of_unlike_sites_e": {"La1": 1.35, "La2": 1.24, "In1": -0.71, "In2": -1.34}, "mean_basin_volumes_Å3": {"La": 26.8, "Zn": 22.6, "In": 32.7}}, "structure": {"cell": {"a": 11.498, "b": 4.836, "c": 11.52, "beta": 117.84}, "sites": [["La", "4i", 0.0226, 0, 0.3377], ["La", "4i", 0.1801, 0, 0.0928], ["Zn", "4i", 0.2732, 0, 0.6525], ["In", "4i", 0.3539, 0, 0.434], ["In", "4i", 0.4876, 0, 0.1254]], "relaxed_in": "r²SCAN", "starting_structure": "a calculated one from the Alexandria database"}, "ground_state": {"method": "r²SCAN", "program": "our DFT code", "energy_above_hull_meV_per_atom": 26, "magnetic_order": "ferromagnetic", "kind_of_order_is_decided_in_this_method": false}, "notes_on_the_results": {"notes": ["The remaining notes are on the crystal's structure and ground state.", "The magnetic order is undecided, since a rougher run with opposed spins, which are slight within the atomic spheres, ended near or below parallel spins and wasn't followed up. DFT often gives a metal weak moments that the real one lacks, so this one's may not be real."]}, "run_times": {"this_property": ["Our DFT code, r²SCAN single point with Bader charges (10 atoms, 300 k-points, spin-polarised): 53 s on 16 vCPUs (AMD EPYC)."]}}